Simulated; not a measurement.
{"step": "CH3NCH* → CH3N* + CH*", "face": "W(110)", "about": "Part of a network of reactions for the thermal atomic layer deposition of W on itself. The slab was cut from the crystal at rev-vdW-DF2's lattice (a = 3.172 Å), and is 6.7 Å thick, with its lowest 50% of atoms held. In rev-vdW-DF2's tests of this slab with Cl, CO and an adatom, a finer k-mesh than the energies' moved an energy of adsorption by up to 0.04 eV (2.1%), a wider cell (where the site was the same) by 0.010 eV (0.5%), and more held layers by 0.02 eV (0.8%), where the percentages are of those energies' mean size.", "method": "Plane-wave PAW DFT in our DFT code. rev-vdW-DF2 made the structures and vibrations, from starts that learned potentials proposed, and r²SCAN+rVV10, optB88-vdW and RPBE are single points on those structures. optB88-vdW is close kin to rev-vdW-DF2, so their agreement shows little, and RPBE has no dispersion, so it binds large fragments too weakly. A star marks what is adsorbed. Each fragment is alone in its cell on a clean face, where a film that grows is crowded and rough. Energies are electronic, with no zero-point energy unless they say so. The slab is W64, with its lowest 32 atoms held, in a cell of 1.14 nm² by 25 Å, with a dipole correction. Its k-mesh is 3×3 for structures and 3×3 for energies, which are extrapolated from a Gaussian smearing of 0.2 eV. Each energy had a search for lower electronic states. rev-vdW-DF2's also tested for a magnet, and the other methods have spin only where it found one. Wavenumbers are with the slab held still, so by the reduced mass the stretch of a bond to one of its atoms is too low, by up to about half where that atom is much the lighter. Reactants and products are each at their lowest found, and apart, from runs that aren't among those timed here. Atoms count as bonded within 1.22 times the sum of their covalent radii plus 0.1 Å, and hollows of different stacking aren't told apart.", "search": "The learned potential PET-MAD began 18 scans and 40 guesses with the bonds half made, and refined the lowest, which it also tried at 24 other places. Another learned potential climbed from 32 copies of the lowest tops. DFT tried 2 of the lowest paths, and a lower one may exist. Moves between sites and conformers are taken to be faster than the step. One calculator jumped between all these structures, which is the likely cause of any warning on its trajectory's energy.", "known_errors": ["Against 15 barriers of small molecules on Ru, Rh, Ir and NiAl, derived from measurements (three are those of functionals that match molecular beams, one of them RPBE), the mean absolute error was 0.41 eV (46% of the mean size) in rev-vdW-DF2, 0.50 (55%) in r²SCAN+rVV10, 0.35 (39%) in optB88-vdW and 0.16 (18%) in RPBE. On average rev-vdW-DF2 put the 7 from the gas 0.56 eV (77%) too low, the 5 splittings on the surface 0.29 eV (31%) too low and the 3 recombinations 0.28 eV (22%) too high. In rev-vdW-DF2, 29 differences between them of over 0.2 eV (0.87 on average) were 58% off, and 86% had the right sign. So rev-vdW-DF2 missed our pass mark (0.2 eV and 25%, with differences under 50% off and 85% right in sign). RPBE met it. Trends between faces are barely tested. No measured case had a halogen, a precursor or a large ligand, or was on Mo or a silicide.", "A random 162 steps were searched again on PET-MAD alone, about three times as hard and from another seed. In rev-vdW-DF2 its top was over 0.1 eV lower (about 14% of a typical barrier) in 24, and that much higher in 11. Only 10 of the lower ones were converged saddles that lead to the products, and those were at most 0.5 eV lower.", "As a test of the program alone, VASP made r²SCAN+rVV10 single points on the same structures for 1099 steps of smaller fragments without spin. Its barriers differed from our DFT code's by a mean 0.004 eV (0.6% of their mean size), and by at most 0.03."], "outcome": "The top is a saddle that was converged on DFT's forces, with a negative curvature along its mode. DFT relaxations from its two sides gave the structures before and after it. Those could stop at 0.05 eV/Å, so either may be a shelf and no true minimum.", "top_above_the_reactants_eV": {"rev-vdW-DF2": 0.59, "r²SCAN+rVV10": 0.69, "optB88-vdW": 0.53, "RPBE": 0.57, "range": "0.16 eV, 27% of their mean size (0.16 eV without RPBE)"}, "reaction_energy_eV": {"rev-vdW-DF2": -1.26, "r²SCAN+rVV10": -1.36, "optB88-vdW": -1.29, "RPBE": -1.3, "range": "0.10 eV, 8% of their mean size (0.10 eV without RPBE)", "signs": "agree"}, "rates": {"about": "By transition-state theory, at kT/h over the highest in free energy of the top and the two sides, with no tunnelling, diffusion or count of equivalent paths. Where two fragments meet, a constant is per site, and is to be multiplied by both coverages. The adsorbate's atoms vibrate harmonically on a rigid slab, with imaginary modes and those under 50 cm⁻¹ raised to that, which understates the entropy of what is loosely bound.", "°C": [200, 300, 400], "forward": {"rev-vdW-DF2_zero_point_change_to_the_top_eV": -0.07, "rev-vdW-DF2_prefactor_over_the_top_at_300_°C_per_s": "6.4e+12", "log10_rate_constant_per_s": {"rev-vdW-DF2": [7.1, 8.2, 8.9], "r²SCAN+rVV10": [6.2, 7.4, 8.2], "optB88-vdW": [7.8, 8.7, 9.4], "RPBE": [7.4, 8.4, 9.1], "range": [1.6, 1.3, 1.2], "range_without_RPBE": [1.6, 1.3, 1.2]}}, "backward": {"rev-vdW-DF2_zero_point_change_to_the_top_eV": 0.0, "rev-vdW-DF2_prefactor_over_the_top_at_300_°C_per_s": "4.1e+12", "log10_rate_constant_per_s": {"rev-vdW-DF2": [-7.1, -3.7, -1.3], "r²SCAN+rVV10": [-9.2, -5.4, -2.7], "optB88-vdW": [-6.9, -3.5, -1.1], "RPBE": [-7.4, -3.9, -1.4], "range": [2.3, 1.9, 1.6], "range_without_RPBE": [2.3, 1.9, 1.6]}}}, "in_rev-vdW-DF2": {"apart": {"CH3NCH*": "C to 3 W; N to 3 W", "CH3N*": "N to 3 W", "CH*": "C to 4 W"}, "along_the_path": {"before": {"eV_against_the_top_on_the_structures_mesh": -0.57, "parting_C1–N3_Å": 1.45, "bonded": "C to 3 W; N to 2 W"}, "top": {"eV_against_the_top_on_the_structures_mesh": 0.0, "parting_C1–N3_Å": 2.0, "bonded": "C to 3 W; N to 2 W"}, "after": {"eV_against_the_top_on_the_structures_mesh": -1.38, "parting_C1–N3_Å": 3.01, "bonded": "C to 3 W; N to 3 W"}}, "at_the_top": {"bonds_to_the_slab_Å": {"C1–W(s)": [2.1, 2.11, 2.47], "N3–W(s)": [2.02, 2.08]}, "own_bonds_Å": {"C1–H2": 1.1, "N3–C4": 1.46, "C4–H5": 1.1, "C4–H6": 1.1, "C4–H7": 1.1}, "bader_charge_e": -1.39, "bader_charges_e": {"C1": -0.79, "H2": 0.07, "N3": -1.09, "C4": 0.33, "H5": 0.03, "H6": 0.02, "H7": 0.04}, "work_function_eV": {"clean": 5.02, "with_it": 4.51}, "d_band_centre_of_the_bonded_atoms_when_clean_eV": 0.0, "largest_move_of_a_slab_atom_Å": 0.12, "wavenumbers_cm-1": "444i 98 161 194 243 371 412 439 598 652 899 1029 1085 1096 1374 1420 1430 2920 2991 2997 3035", "structure_Å": "C1 0.00 0.00 1.48; H2 -0.12 0.07 2.56; N3 0.86 -1.81 1.56; C4 0.97 -2.11 2.98; H5 1.67 -1.41 3.47; H6 -0.01 -2.07 3.47; H7 1.38 -3.13 3.09; W(s) 1.39 0.67 0.05; W(s) -0.53 -1.98 0.11; W(s) -1.44 0.58 0.05; W(s) 2.30 -1.99 0.07"}}, "run_times": ["a search for a fragment's poses with the learned potential PET-MAD (71 atoms): 314 s on 16 vCPUs (AMD EPYC).", "a search for a step's saddles with the learned potential PET-MAD (71 atoms): 306 s on 16 vCPUs (AMD EPYC).", "rev-vdW-DF2 search for a saddle and its ends in our DFT code, with the learned potential PET-MAD choosing the steps (71 atoms): 1,988 s on 16 vCPUs (Intel Xeon).", "rev-vdW-DF2 relaxation of a slab in our DFT code (64 atoms): 78 s on 16 vCPUs (Intel Xeon).", "rev-vdW-DF2 single point on a slab in our DFT code, with a search for lower electronic states, 3 runs (64 to 71 atoms): 122 to 322 s each on 16 vCPUs (AMD EPYC, Intel Xeon).", "r²SCAN+rVV10 single point on a slab in our DFT code, with a search for lower electronic states, 2 runs (64 to 71 atoms): 151 to 337 s each on 16 vCPUs (AMD EPYC, Intel Xeon).", "optB88-vdW single point on a slab in our DFT code, with a search for lower electronic states, 2 runs (64 to 71 atoms): 45 to 80 s each on 16 vCPUs (AMD EPYC, Intel Xeon).", "RPBE single point on a slab in our DFT code, with a search for lower electronic states, 2 runs (64 to 71 atoms): 29 to 46 s each on 16 vCPUs (AMD EPYC).", "searches for saddles and their ends with a learned potential, and not DFT (71 atoms): 15 s on one shared H100.", "rev-vdW-DF2 force constants of an adsorbate by finite differences in our DFT code, 2 runs (71 atoms): 491 to 588 s each on 16 vCPUs (AMD EPYC)."]}